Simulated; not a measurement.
{"formula": "IrPTe", "space_group": "Pmn2_1", "property": "relaxed structure and formation energy", "method": {"name": "r²SCAN", "program": "our DFT code", "known_error": "On compounds other than oxides and halides in our tests, it missed measured formation enthalpies by 0.06 eV per atom and volumes by 1.6% on average. Its competing phases and elements may have used any of our builds. Put on one zero, their energies agreed within 0.13 meV per atom in nine of ten, but about one magnetic run in fifty ended in another state."}, "notes": ["A learned potential took the relaxation's first steps, and DFT finished it. No distortion of lower symmetry was looked for, except any that an order of spins or orbitals brings, so the crystal may be unstable against one.", "The values with spin–orbit coupling rest on a further run, with no atom moved. All the others leave it out. In our tests on six compounds, our DFT code and VASP differed by 0.01 eV per atom on average in the coupling's effect on the formation energy.", "The hull is built from a list of measured and predicted phases of these elements, in the same method. Most of those were relaxed by a learned potential and then loosely by DFT, which in a few left the potential's cell as it was.", "In our tests the cohesive energies of 22 transition metals missed by 0.4 eV per atom on average, and a compound carries its elements' errors in proportion.", "The formation energy is relative to fcc Ir, black P (measured enthalpies usually start from red P or else from white P, which lies higher) and trigonal Te.", "With spin–orbit coupling a gap in r²SCAN is usually too narrow, so it needn't be nearer the real one than the gap without."], "caution": "Some of these results are doubtful; see the notes after them.", "values": {"formation_energy_eV_per_atom": -0.541, "energy_above_hull_meV_per_atom": 46, "cohesive_energy_eV_per_atom": 4.8, "band_gap_eV": 0.49, "gap_is_direct": false, "least_direct_gap_eV": 1.4, "density_g_per_cm3": 10.08, "volume_Å3_per_atom": 19.27, "magnetic_order": "none", "formation_energy_with_spin_orbit_eV_per_atom": -0.527, "band_gap_with_spin_orbit_eV": 0.39, "least_direct_gap_with_spin_orbit_eV": 1.18, "dimensions_of_bonding": 3, "is_polar": true, "nearest_neighbours_Å": {"Ir–P": 2.39, "P–Te": 2.56}, "neighbours": {"Ir": "3 P (1 at 2.39 and 2 at 2.43 Å) and 3 Te (1 at 2.62 and 2 at 2.63 Å) [IrP₃Te₃ octahedron, angles 80 to 105°]", "P": "3 Ir (1 at 2.39 and 2 at 2.43 Å) and 1 Te at 2.56 Å", "Te": "1 P at 2.56 Å and 3 Ir (1 at 2.62 and 2 at 2.63 Å)"}, "shortest_distances_of_other_pairs_Å": {"Ir–Ir": 3.85}, "lowest_mixture_of_other_formulas": [{"formula": "IrP2", "space_group": "P2_1/c", "share_of_atoms": 0.5, "formation_energy_eV_per_atom": -0.829, "structure_is_from": "the Materials Project"}, {"formula": "IrTe2", "space_group": "Pnma", "share_of_atoms": 0.5, "formation_energy_eV_per_atom": -0.346, "structure_is_from": "the Materials Project"}], "energy_above_that_mixture_meV_per_atom": 46}, "structure": {"cell": {"a": 3.848, "b": 4.951, "c": 6.068}, "sites": [["Ir", "2a", 0, 0.2153, 0], ["P", "2a", 0, 0.0347, 0.3645], ["Te", "2a", 0, 0.4512, 0.6134]], "relaxed_in": "r²SCAN", "before_relaxation": {"source": "a calculated one from the Alexandria database", "space_group": "Pmn2_1", "cell": {"a": 3.877, "b": 4.969, "c": 6.098}, "sites": [["Ir", "2a", 0, 0.2142, 0], ["P", "2a", 0, 0.0329, 0.3635], ["Te", "2a", 0, 0.4517, 0.6128]]}}, "notes_on_the_results": {"notes": ["With a gap as narrow as this crystal's, r²SCAN can put the wrong valley lowest, as it does in Ge.", "Through its 3 P, Ir shares corners with 6 Ir (Ir–P–Ir 105 to 120°). That count leaves out Te.", "Another structure of this formula, one built by analogy with a form of IrAsTe, in space group P2_13, lies 39 meV per atom below the crystal. That structure has a formation energy of −0.580 eV per atom and 18.6 Å³ per atom, and is listed with 12 atoms in its primitive cell. On its own mesh of k-points, that structure's gap is 1.1 eV in r²SCAN.", "The IrTe₂ in the mixture lies 37 meV per atom below a measured form, which is in space group P-3m1 (COD 9009106).", "No moments survive from a start with parallel spins.", "The band gap is indirect, from a point near k = (0, 0.36, 0) to the zone-boundary point k = (0.5, 0, 0.5). The least direct gap lies at a point near k = (0.16, 0.5, 0). Here k is in the reciprocal axes of the conventional cell.", "In r²SCAN, a gap as narrow as this crystal's is often half the real one, or less."]}, "run_times": {"relaxation_and_ground_state": ["The learned potential PET-MAD, first guess at the structure, which DFT may not use (6 atoms): 16 s on 4 vCPUs (AMD EPYC).", "Our DFT code, r²SCAN single point, 4 runs (6 atoms): from 9 s (96 k-points) to 23 s (384 k-points) on 4 vCPUs (Intel Xeon), summing to 62 s.", "Our DFT code, r²SCAN relaxation (6 atoms, 160 k-points, 7 steps): 20 s on 4 vCPUs (Intel Xeon).", "Our DFT code, r²SCAN single point with band energies, 3 runs (6 atoms, 200 k-points): from 12 s (bands at 7 k-points) to 27 s (bands at 182 k-points) on 4 vCPUs (Intel Xeon), summing to 54 s.", "Our DFT code, r²SCAN+SOC single point with band energies (6 atoms, 96 k-points, bands at 16 k-points): 28 s on 4 vCPUs (Intel Xeon).", "Our DFT code, r²SCAN+SOC single point with band energies (6 atoms, 96 k-points, with a search for the band edges over many further k-points): 21 s on 16 vCPUs (Intel Xeon).", "Together these used 18 vCPU-minutes."]}}